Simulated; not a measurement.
{"formula": "SrMg2Cu9", "space_group": "P6_3/mmc", "property": "electric field gradients and quadrupole couplings", "method": {"name": "r²SCAN", "program": "dft", "known_error": "In our tests on 74 crystals, 83 quadrupole couplings of various elements lay typically 10% from the measured ones, and within 25% four times in five, though small ones can be far off."}, "notes": ["The gradients are for atoms at rest. Vzz is the tensor's principal value of largest size. A coupling is the size of eQVzz/h, for the isotope's tabulated quadrupole moment Q (Stone, IAEA, INDC(NDS)-0833, 2021). A site's number counts its element's sites in the structure's order."], "caution": "Some of these results are doubtful; see the notes after them.", "structure": {"cell": {"a": 5.057, "c": 16.015}, "sites": [["Sr", "2c", "1/3", "2/3", 0.25], ["Mg", "4f", "1/3", "2/3", 0.0305], ["Cu", "2a", 0, 0, 0], ["Cu", "2b", 0, 0, 0.25], ["Cu", "2d", "1/3", "2/3", 0.75], ["Cu", "12k", 0.1682, 0.3364, 0.6219]], "relaxed_in": "r²SCAN", "starting_structure": "a calculated one from the Open Quantum Materials Database"}, "values": {"sites": {"Sr": {"Vzz_1e21_V_per_m2": 2.75, "asymmetry": 0.0, "isotope": "87Sr", "quadrupole_coupling_size_MHz": 20.3, "highest_NQR_line_MHz": 3.38}, "Mg": {"Vzz_1e21_V_per_m2": 0.09, "asymmetry": 0.0, "isotope": "25Mg", "quadrupole_coupling_size_MHz": 0.451, "highest_NQR_line_MHz": 0.135}, "Cu1": {"Vzz_1e21_V_per_m2": -4.23, "asymmetry": 0.0, "Vzz_axis": "along c", "isotope": "63Cu", "quadrupole_coupling_size_MHz": 22.5, "highest_NQR_line_MHz": 11.3}, "Cu2": {"Vzz_1e21_V_per_m2": -5.19, "asymmetry": 0.0, "Vzz_axis": "along c", "isotope": "63Cu", "quadrupole_coupling_size_MHz": 27.6, "highest_NQR_line_MHz": 13.8}, "Cu3": {"Vzz_1e21_V_per_m2": -6.38, "asymmetry": 0.0, "Vzz_axis": "along c", "isotope": "63Cu", "quadrupole_coupling_size_MHz": 34.0, "highest_NQR_line_MHz": 17.0}, "Cu4": {"Vzz_1e21_V_per_m2": -4.76, "asymmetry": 0.37, "Vzz_axis": "at 40° to its shortest bond (to Cu)", "isotope": "63Cu", "quadrupole_coupling_size_MHz": 25.3, "highest_NQR_line_MHz": 12.9}}}, "ground_state": {"method": "r²SCAN", "program": "dft", "energy_above_hull_meV_per_atom": 3, "magnetic_order": "none"}, "notes_on_the_results": {"notes": ["By Löwdin's projections, Cu2's d orbitals hold 9.80 electrons, and dxy + dx²−y² − (dxz + dyz)/2 − dz² is +0.02, with z along the axis of Vzz; Cu3's d orbitals hold 9.78 electrons, and dxy + dx²−y² − (dxz + dyz)/2 − dz² is +0.03, with z along the axis of Vzz; Cu4's d orbitals hold 9.80 electrons, and dxy + dx²−y² − (dxz + dyz)/2 − dz² is +0.02, with z along the axis of Vzz. These counts move charge from anions to cations, so they compare only between sites with like neighbours, and to about 0.03 electron. A positive imbalance makes Vzz more positive, but uneven p orbitals, which aren't counted, often outweigh it.", "At Sr and Mg, a coarser mesh of k-points may change the gradient by up to a quarter, or by 0.04 × 10²¹ V/m² where it is small."]}, "run_times": {"this_property": ["r²SCAN single point with electric field gradients, 2 runs (24 atoms): 19 s (300 k-points) and 47 s (676 k-points) on 16 vCPUs (Intel Xeon).", "r²SCAN single point (24 atoms, 400 k-points): 21 s on 16 vCPUs (AMD EPYC).", "Together these used 23 vCPU-minutes."]}}